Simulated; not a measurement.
{"formula": "Sr3SnO", "space_group": "Pm-3m", "property": "point defect", "of": {"defect": "interstitial Sr"}, "method": {"name": "HSE06 supercell at one k-point, with the atoms held where r²SCAN+rVV10 left them after a search in PBEsol, and corrected for its size", "program": "VASP 6.6.1, with our DFT code for the band gap and the permittivities, and pydefect 0.10.1 for the correction", "known_error": "This sort of defect wasn't checked systematically, but donors' levels deeper than 0.1 eV were 0.3 eV from measured ones on average, and anion vacancies' 0.5 eV; those tests had no host whose gap r²SCAN closes."}, "notes": ["A shallow level's depth isn't the hybrid's own, since the model takes its mass and permittivity from the study in r²SCAN.", "The values leave out spin–orbit coupling."], "caution": "Some of these results are doubtful; see the notes after them.", "values": {"host_band_gap_eV": 0.16, "stable_charges": [2, 1, 0], "further_charges_may_be_stable": true, "transition_levels": [{"charges": "+2/+1", "above_valence_band_eV": 0.16, "below_conduction_band_eV": 0.0, "kind": "shallow donor"}, {"charges": "+1/0", "above_valence_band_eV": 0.16, "below_conduction_band_eV": 0.0, "kind": "shallow donor"}]}, "structure": {"cell": {"a": 5.121}, "sites": [["Sr", "3c", 0, 0.5, 0.5], ["Sn", "1a", 0, 0, 0], ["O", "1b", 0.5, 0.5, 0.5]], "relaxed_in": "r²SCAN+rVV10", "starting_structure": "a calculated one from the Materials Project"}, "ground_state": {"method": "r²SCAN+rVV10", "program": "our DFT code", "energy_above_hull_meV_per_atom": 0, "magnetic_order": "none"}, "notes_on_the_results": {"notes": ["Charges from +2 to 0 were calculated, in a supercell of 50 atoms whose images lie 11.5 Å apart. There, at one mean-value k-point, away from Γ, VASP relaxed eight defect structures with PBEsol, and then, with r²SCAN+rVV10, the best at each charge that the defect held. A relaxation stops, often at its first step in the second functional, once it is predicted to gain under 4 meV more in the first or 8 meV in the second, and that gain is counted. One that runs out of steps may have up to 50 meV left. The size correction (after Kumagai and Oba) uses a static permittivity of 47, from our DFT code's perturbation theory with r²SCAN. That functional gives this crystal next to no gap, so the permittivity is a rough one, from a coarse k-mesh that avoids the points of high symmetry.", "VASP then ran HSE06 on three of the defect's structures and on the perfect cell, with the atoms held. Those are the states that were stable in r²SCAN or might become so, and the hybrid hasn't tested any other charge. The valence-band top is the perfect cell's highest level, moved by r²SCAN's step from its k-point to the true top, and the gap of 0.2 eV is HSE06's by our DFT code.", "As the Fermi level rises through the gap, the defect's charge goes from +2 to +1, then 0. (+2/+1) is shallow: no deeper state of its electron was found, and a hydrogen-like model with a calculated band mass of 0.13 free-electron masses binds it by under 0.01 eV. (+1/0) is shallow: no deeper state of its electron was found, and a hydrogen-like model with a calculated band mass of 0.13 free-electron masses binds it by under 0.01 eV. No negative state was found to be stable in the gap.", "Counting from the valence-band top, the study from r²SCAN+rVV10's energies, in the same gap, has (+2/+1) shallow, under 0.01 eV from the conduction-band bottom by a hydrogen-like model; (+1/0) shallow, under 0.01 eV from the conduction-band bottom by a hydrogen-like model.", "At a charge of +2, it has 2 O at 2.53 to 2.58 Å, 1 Sr at 2.76 Å and 2 Sn at 3.04 to 3.10 Å, and one Sr atom has moved 1.4 Å away from it.", "No run was made at a negative charge, since the search stops where PBEsol shows no level of the defect's own for more electrons, so such a state isn't ruled out.", "These further numbers aren't settled. Another state at a charge of +1 isn't counted, since some of the charge is in a band. If it is counted, then by HSE06's own states, at +2 and +1, (+2/+1) lies 0.21 eV inside the conduction band. The energy of so spread an electron depends on the cell. At its one k-point, the perfect crystal's lowest empty level lies 0.64 eV above the conduction-band bottom, and the electron gains up to 0.10 eV by exchange with itself.", "Only its likeliest places were calculated, so a lower one may have been missed. With so narrow a gap in r²SCAN the bands are far from parabolic, so the band mass is rough, and so is a shallow level's depth. Only the nearest neighbours are listed, so longer bonds may be left out.", "In r²SCAN+rVV10 the crystal's bands meet or nearly do, so its step to the valence-band top is rough.", "The remaining notes are on the crystal's structure and ground state.", "The ground state's bands, in r²SCAN+rVV10, touch or overlap only slightly, and that functional can close a real gap."]}, "run_times": {"this_property": ["Our DFT code, r²SCAN single point, 2 runs (5 atoms): 6 s (5×5×5 k-mesh) and 9 s (686 k-points) on 4 vCPUs (AMD EPYC).", "Our DFT code, r²SCAN single point with band energies, 4 runs (5 atoms): from 5 s (128 k-points, bands at 4 k-points) to 22 s (500 k-points, bands at 204 k-points) on 4 vCPUs (AMD EPYC), summing to 47 s.", "Our DFT code, HSE06 single point (5 atoms, 108 k-points): 8 s on 16 vCPUs (AMD EPYC).", "Our DFT code, HSE06 single point with band energies, 3 runs (5 atoms, 108 k-points, bands at 2 k-points): 16 to 23 s each on 16 vCPUs (AMD EPYC), summing to 59 s.", "Our DFT code, r²SCAN DFPT permittivity and Born charges with their ground state (5 atoms, 54 k-points): 31 s on 4 vCPUs (AMD EPYC).", "Our DFT code, r²SCAN DFPT Γ-point phonons with their ground state (5 atoms, 54 k-points): 1.8 min on 4 vCPUs (AMD EPYC).", "pydefect, finite-size charge corrections, 10 runs: 2 to 4 s each on 4 vCPUs (Intel Xeon), summing to 27 s.", "Its runs, timed or not, include those on the perfect crystal, and the semilocal search for the defect's structures."]}}